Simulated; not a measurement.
{"formula": "Mg4SnSi", "space_group": "P4/mmm", "property": "refractive index and optical absorption", "method": {"name": "r²SCAN by independent particles, moved to HSE06's gap, without excitons, local fields, phonons or spin–orbit coupling", "program": "dft", "known_error": "In our tests on 54 crystals with direct gaps over 1.2 eV, it missed the refractive index measured below the gap by 3% on average, while Abbe numbers were about a quarter too high, and absorption near the edge was often only half the measured."}, "notes": ["The remaining notes are on the crystal's structure and ground state.", "The ground state's two gaps alone don't show whether spin–orbit coupling has inverted the bands."], "caution": "Some of these results are doubtful; see the notes after them.", "structure": {"cell": {"a": 4.624, "c": 6.581}, "sites": [["Mg", "4i", 0, 0.5, 0.2607], ["Sn", "1a", 0, 0, 0], ["Si", "1d", 0.5, 0.5, 0.5]], "relaxed_in": "r²SCAN", "starting_structure": "a calculated one from the Alexandria database"}, "values": {"refractive_index_at_long_wavelengths": 3.78, "electronic_permittivity": 14.3, "refractive_index_at_589_nm": 5.19, "refractive_index_at_589_nm_by_polarisation": {"across c": 5.12, "along c": 5.32}, "birefringence_at_long_wavelengths": 0.065, "birefringence_at_589_nm": 0.2, "abbe_number": null, "onset_of_direct_absorption_at_1_per_μm_eV": 1.87, "onset_above_band_gap_eV": 1.6, "onset_of_direct_absorption_at_10_per_μm_eV": 2.4, "direct_absorption_at_589_nm_per_μm": 3.0, "efficiency_of_an_ideal_solar_cell_0.5_μm_thick_by_direct_absorption_percent": 1.2}, "ground_state": {"method": "r²SCAN", "program": "dft", "energy_above_hull_meV_per_atom": 20, "magnetic_order": "none"}, "notes_on_the_results": {"notes": ["Every transition is moved up by 0.08 eV, which makes the least direct gap 0.40 eV, as in HSE06. The band gap in HSE06 is 0.27 eV, and without phonons nothing is absorbed between the two.", "The transition across r²SCAN's least direct gap, at Γ, is weak: its Kane energy 2|p|²/m is 0.04 eV, as a mean over polarisations (0.05 across c and 0.00 along c). That is summed over the 2 transitions within about 0.03 eV of the lowest. The first transition at that point whose mean Kane energy is 1 eV or more lies 1.95 eV higher.", "Direct absorption that is under 1 per μm, but can still matter in a thick piece, begins at the least direct gap of 0.40 eV.", "The polarisations' onsets lie close together: their spread, from where one reaches 1 per μm to where all do, is 0.01 eV.", "Up to 7 eV, the mean ε₂, smoothed by 0.1 eV, has a peak of 62 at 2.9 eV.", "Light of 589 nm lies above the direct gap, so the index there is the real part of a complex one, which we haven't tested and which can change fast with the wavelength. The mean index rises by 2.2669 from 656 to 486 nm, for an Abbe number of 1.9, which doesn't count, since the crystal absorbs at or near those wavelengths.", "Sunlight (AM1.5G) offers 69.0 mA/cm² above the band gap of 0.27 eV, of which a film 500 nm thick on a mirror, with no reflection at its front, absorbs 30.1 by direct transitions. With only the radiative loss of a perfect absorber with that gap, a film's efficiency would be 1.2%.", "Spin–orbit coupling, which is left out, narrows the least direct gap by 0.11 eV, and may move the onsets by as much. A solar cell's efficiency could be far from this one.", "Spin–orbit coupling may invert these bands, which would make this spectrum's edge false.", "The onsets share the error of HSE06's gap. In our tests on 27 semiconductors to which it gave under 1 eV, HSE06 missed the measured gap by 0.2 eV on average.", "The remaining notes are on the crystal's structure and ground state.", "In r²SCAN, a gap as narrow as this crystal's is often half the real one, or less."]}, "run_times": {"this_property": ["HSE06 single point (6 atoms, 108 k-points): 11 s on 16 vCPUs (AMD EPYC).", "HSE06 single point with band energies, 3 runs (6 atoms, 108 k-points, bands at 3 k-points): 11 to 12 s each on 16 vCPUs (AMD EPYC), summing to 35 s.", "r²SCAN single point with independent-particle optics (6 atoms, 216 k-points, 56 bands, k·p interpolation between the k-points): 26 s on 4 vCPUs (AMD EPYC).", "r²SCAN single point with independent-particle optics (6 atoms, 216 k-points, 1 k-point for the optics, 9 empty bands): 6 s on 4 vCPUs (AMD EPYC).", "Together these used 14 vCPU-minutes."]}}